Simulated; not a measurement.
{"formula": "Cs3AuF6", "space_group": "P4/mnc", "property": "Mössbauer parameters", "of": {"nucleus": "197Au"}, "method": {"name": "r²SCAN", "program": "dft", "known_error": "Those of linear gold(I) were 11 to 38% too small, and those of square-planar gold(III) up to 1.9 mm/s off, most of all where the measured one is near zero."}, "notes": ["Spin–orbit coupling is left out, which can move the gradients at and beside Au. In our tests it moved some heavy elements' by next to nothing, and Bi's in Bi₂Se₃ by over half.", "The remaining notes are on the crystal's structure and ground state.", "In our tests on compounds of Rh, Ir, Pd, Pt or Au with oxygen or a halogen, the gap in r²SCAN was typically 30 to 50% narrower than HSE06's, which may itself be too wide."], "structure": {"cell": {"a": 6.268, "c": 11.473}, "sites": [["Cs", "2a", 0, 0, 0], ["Cs", "4d", 0, 0.5, 0.25], ["Au", "2b", 0, 0, 0.5], ["F", "4e", 0, 0, 0.2489], ["F", "8h", 0.1976, 0.4391, 0]], "relaxed_in": "r²SCAN", "starting_structure": "a calculated one from the Alexandria database"}, "values": {"sites": {"Au": {"isomer_shift_mm_per_s": null, "quadrupole_splitting_mm_per_s": -3.08, "Vzz_1e21_V_per_m2": -29.0, "asymmetry": 0, "Vzz_axis": "along c"}}}, "ground_state": {"method": "r²SCAN", "program": "dft", "energy_above_hull_meV_per_atom": 15, "magnetic_order": "none"}, "notes_on_the_results": {"notes": ["The parameters are for atoms at rest. Velocities are for the γ ray of 77.3 keV. The splitting has the sign of eQVzz, for the ground level's tabulated quadrupole moment Q of +547 mb (Stone, IAEA, INDC(NDS)-0833, 2021).", "At Au the isomer shift comes out as −0.82 mm/s.", "By Löwdin's projections in the DFT code, Au's d orbitals hold 8.83 electrons, and dxy + dx²−y² − (dxz + dyz)/2 − dz² is −0.91, with z along the axis of Vzz. These counts move charge from anions to cations, so they compare only between sites with like neighbours, and to about 0.03 electron. A positive imbalance makes Vzz more positive, but uneven p orbitals, which aren't counted, often outweigh it.", "The isomer shift is against a source in Pt, from the density at the nucleus by a straight line that is fitted to the measured shifts of 12 sites. It misses those by nearly a fifth of their range, so the shift isn't given as a value."]}, "run_times": {"this_property": ["r²SCAN single point with electric field gradients (20 atoms, 100 k-points): 30 s on 4 vCPUs (Intel Xeon).", "r²SCAN single point (20 atoms, 100 k-points): 29 s on 4 vCPUs (Intel Xeon).", "Together these used 3.9 vCPU-minutes."]}}